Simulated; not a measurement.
{"formula": "MgScGaS4", "space_group": "Imma", "property": "effective masses", "method": {"name": "r²SCAN without spin–orbit coupling or phonons, as the bare bands' conductivity masses, averaged over each edge's carriers at 300 K", "program": "The DFT code and BoltzTraP2 26.3.1"}, "notes": ["A carrier's mass is the harmonic mean over directions.", "The distance to the next band is the least at one k-point, among the states within 0.1 eV of the edge."], "caution": "Some of these results are doubtful; see the notes after them.", "values": {"electron_mass_mₑ": 0.28, "electron_masses_by_direction_mₑ": {"along a": 0.23, "along c": 0.28, "along b": 0.35}, "electron_density_of_states_mass_mₑ": 0.27, "effective_density_of_conduction_states_at_300_K_per_cm3": 3.5e+18, "conduction_bottom_at": "Γ", "distance_to_the_next_conduction_band_eV": 1.37, "hole_mass_mₑ": 0.94, "hole_masses_by_direction_mₑ": {"along a": 0.75, "along c": 0.95, "along b": 1.2}, "hole_density_of_states_mass_mₑ": 2.0, "effective_density_of_valence_states_at_300_K_per_cm3": 7.2e+19, "valence_top_at": "Γ", "distance_to_the_next_valence_band_eV": 0.0}, "structure": {"cell": {"a": 7.339, "b": 7.366, "c": 10.43}, "sites": [["Mg", "4c", 0.25, 0.25, 0.25], ["Sc", "4a", 0, 0, 0], ["Ga", "4e", 0, 0.25, 0.6327], ["S", "8h", 0, 0.008, 0.2456], ["S", "8i", 0.2459, 0.25, 0.0011]], "relaxed_in": "r²SCAN", "starting_structure": "a calculated one from the Alexandria database"}, "ground_state": {"method": "r²SCAN", "program": "dft", "energy_above_hull_meV_per_atom": 37, "magnetic_order": "none"}, "notes_on_the_results": {"notes": ["The gap of these bands, 0.80 eV, is well under HSE06's with spin–orbit coupling, 1.38, so a light band's mass is probably too light.", "The remaining notes are on the crystal's structure and ground state.", "The crystal lies 37 meV per atom above another structure of this formula, one from OQMD in space group Pnma.", "At its size, the gap in r²SCAN is typically 20 to 40% too narrow, by our tests, and can be under half the real one."], "on_the_method": {"known_error": "These bands' gap is far from HSE06's, which our tests don't cover, and a light band's mass can then be off by a factor of two or more."}}, "run_times": {"this_property": ["r²SCAN single point with band energies (14 atoms, 72 k-points, bands at 38 k-points): 13 s on 4 vCPUs (AMD EPYC).", "r²SCAN single point with band energies, 5 runs (14 atoms, 72 k-points): from 12 s (bands at 251 k-points) to 16 s (bands at 320 k-points) on 16 vCPUs (AMD EPYC), summing to 70 s.", "BoltzTraP2, band interpolation and Boltzmann transport (14 atoms, 6 bands, 718 irreducible k-points): 17 s on 4 vCPUs (AMD EPYC).", "Together these used 21 vCPU-minutes."]}}